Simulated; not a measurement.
{"formula": "FeNbN", "space_group": "P4/nmm", "property": "band gap", "method": {"name": "HSE06, without phonons or spin–orbit coupling", "program": "dft", "known_error": "In our tests HSE06 left no gap in two magnets that are measured to have one of about 1 eV or more."}, "notes": ["The calculation keeps the crystal's symmetry, so it could miss a gap that needs orbitals or charges to order, or atoms to pair.", "Spin–orbit coupling, which is left out, can open a gap in a partly filled 4d or 5d shell.", "The remaining notes are on the crystal's structure and ground state.", "r²SCAN can give a metal moments that are too large, or that the real one lacks, and can choose the wrong order.", "r²SCAN puts the magnetic metals Cr, Fe and Co too low in energy beside many of their compounds, so this crystal's energy above the hull may be too high."], "structure": {"origin_choice": 2, "cell": {"a": 3.03, "c": 7.279}, "sites": [["Fe", "2c", 0.25, 0.25, 0.0849], ["Nb", "2c", 0.25, 0.25, 0.6794], ["N", "2c", 0.25, 0.25, 0.3659]], "relaxed_in": "r²SCAN", "starting_structure": "a calculated one from the Alexandria database"}, "values": {"band_gap_eV": 0.0}, "ground_state": {"method": "r²SCAN", "program": "dft", "energy_above_hull_meV_per_atom": 70, "band_gap_eV": 0.0, "magnetic_order": "ferromagnetic"}, "notes_on_the_results": {"notes": ["Neither spin has a gap at the Fermi level in HSE06."]}, "run_times": {"this_property": ["HSE06 single point with band energies, 2 runs (6 atoms, 324 k-points, bands at 8 k-points, spin-polarised): 31 s each on 16 vCPUs (AMD EPYC).", "PBEsol+U single point, 5 runs (6 atoms, 36 k-points, spin-polarised): 11 to 16 s each on 4 vCPUs (Intel Xeon), summing to 74 s.", "PBEsol+U search for the lowest filling of the orbitals (6 atoms, 36 k-points, spin-polarised, light settings): 27 s on 4 vCPUs (Intel Xeon).", "Together these used 23 vCPU-minutes."]}}